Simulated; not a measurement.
{"formula": "InZrF5", "space_group": "C2/c", "property": "phonon spectrum", "method": {"name": "harmonic phonons by finite displacements in r²SCAN", "program": "Our DFT code for the forces and phonopy 4.13 for the interpolation, with our own scripts for the force constants and sums", "known_error": "In our tests of r²SCAN, 11 of 136 crystals with a measured structure had an imaginary mode, and in 7 crystals whose lowest mode was at 20i to 73i cm⁻¹, VASP's lay within 9 cm⁻¹ of it."}, "notes": ["The force constants are from frozen waves at 6 distinct wavevectors, on a superlattice that is at least 11 Å across.", "The LO–TO splitting is from Born charges and ε∞ found by perturbation theory in our DFT code with r²SCAN.", "The optical frequencies at Γ are without the shift of the longitudinal modes.", "The zone's boundary is listed only where a wave doubles the cell.", "The dispersion's lines are in the reciprocal axes of the conventional cell, and run from Γ up to the wave that doubles the primitive cell. A point with * is interpolated, which is least sure for the lowest branches, and can make a real mode imaginary. At ζ = 0 the longitudinal modes have their shift for that direction. A mode with * that lies below the lowest calculated one may be the interpolation's own error.", "A negative frequency is an imaginary one.", "Wavevectors q are in the reciprocal axes of the conventional cell.", "The remaining notes are on the crystal's structure and ground state.", "The gap of a halide in r²SCAN is typically 25 to 35% too narrow, by our tests."], "caution": "Some of these results are doubtful; see the notes after them.", "structure": {"cell": {"a": 8.123, "b": 7.994, "c": 8.004, "beta": 97.08}, "sites": [["In", "4e", 0, 0.4775, 0.25], ["Zr", "4a", 0, 0, 0], ["F", "4e", 0, 0.9221, 0.25], ["F", "8f", 0.0655, 0.2271, 0.0882], ["F", "8f", 0.2373, 0.0604, 0.5106]], "relaxed_in": "r²SCAN", "starting_structure": "a calculated one from the Alexandria database"}, "values": {"has_imaginary_modes": true, "most_imaginary_frequency_cm-1": -52, "most_imaginary_at": "Γ", "highest_frequency_cm-1": 622, "optical_frequencies_at_gamma_cm-1": [-52, -24, 45, 54, 57, 58, 60, 62, 73, 79, 88, 91, 103, 111, 125, 136, 140, 142, 147, 155, 161, 188, 216, 218, 235, 239, 242, 267, 346, 426, 463, 472, 473, 481, 496, 499, 510, 580, 609], "highest_longitudinal_frequency_at_gamma_cm-1": 622, "frequencies_at_zone_boundary_cm-1": {"q = (1, 0, 0)": [-49, -39, 19, 25, 27, 33, 41, 51, 67, 69, 69, 86, 90, 90, 92, 96, 105, 121, 128, 128, 145, 147, 166, 181, 208, 212, 222, 230, 230, 243, 268, 345, 426, 460, 474, 481, 492, 516, 517, 528, 580, 608], "q = (1/2, 1/2, 0)": [-26, 15, 32, 36, 39, 41, 45, 51, 52, 54, 67, 68, 83, 94, 94, 107, 112, 113, 122, 132, 139, 147, 160, 184, 193, 224, 224, 228, 230, 241, 275, 345, 426, 465, 471, 474, 486, 490, 504, 584, 608, 611], "q = (1/2, 1/2, 1/2)": [6, 10, 21, 24, 37, 38, 46, 51, 57, 58, 78, 80, 85, 85, 98, 100, 108, 108, 129, 135, 157, 169, 181, 185, 208, 208, 222, 226, 233, 238, 292, 294, 455, 457, 474, 478, 483, 487, 540, 551, 601, 602], "q = (0, 0, 1/2)": [17, 17, 26, 26, 47, 47, 52, 52, 63, 63, 77, 77, 78, 78, 98, 98, 123, 123, 146, 146, 157, 157, 178, 178, 217, 217, 228, 228, 241, 241, 294, 294, 461, 461, 474, 474, 499, 499, 522, 522, 603, 603], "q = (1, 0, 1/2)": [26, 26, 36, 36, 47, 47, 54, 54, 69, 69, 77, 77, 87, 87, 92, 92, 112, 112, 120, 120, 166, 166, 189, 189, 211, 211, 227, 227, 227, 227, 292, 292, 455, 455, 479, 479, 495, 495, 523, 523, 598, 598]}, "dispersion_cm-1": {"(ζ, 0, 0)": {"ζ = 0": [-52, -15, 0, 0, 0, 45, 55, 57, 58, 60, 73, 79, 88, 91, 98, 103, 111, 125, 136, 140, 143, 147, 155, 171, 188, 218, 226, 235, 239, 242, 267, 346, 426, 463, 472, 473, 481, 496, 511, 580, 609, 623], "ζ = 1/2*": [-16, 11, 21, 33, 41, 43, 47, 58, 58, 59, 70, 73, 78, 90, 100, 101, 102, 122, 123, 130, 139, 150, 156, 178, 199, 222, 225, 230, 231, 245, 267, 345, 426, 460, 469, 481, 482, 498, 511, 575, 603, 609], "ζ = 1": [-49, -39, 19, 25, 27, 33, 41, 51, 67, 69, 69, 86, 90, 90, 92, 96, 105, 121, 128, 128, 145, 147, 166, 181, 208, 212, 222, 230, 230, 243, 268, 345, 426, 460, 474, 481, 492, 516, 517, 528, 580, 608]}, "(0, ζ, 0)": {"ζ = 0": [-52, -24, 0, 0, 0, 45, 54, 57, 58, 60, 62, 73, 88, 91, 101, 111, 113, 125, 136, 142, 145, 147, 161, 161, 194, 216, 218, 236, 239, 242, 267, 360, 426, 463, 472, 473, 481, 499, 510, 580, 609, 612], "ζ = 1/2*": [-58, -33, -14, 20, 26, 35, 43, 53, 58, 63, 66, 82, 93, 96, 99, 100, 100, 123, 128, 130, 144, 148, 169, 178, 190, 216, 222, 233, 235, 236, 275, 349, 426, 464, 471, 473, 477, 514, 514, 581, 587, 608], "ζ = 1": [-49, -39, 19, 25, 27, 33, 41, 51, 67, 69, 69, 86, 90, 90, 92, 96, 105, 121, 128, 128, 145, 147, 166, 181, 208, 212, 222, 230, 230, 243, 268, 345, 426, 460, 474, 481, 492, 516, 517, 528, 580, 608]}, "(0, 0, ζ)": {"ζ = 0": [-52, 0, 0, 0, 25, 45, 54, 57, 58, 60, 65, 73, 79, 88, 103, 111, 125, 136, 140, 141, 147, 155, 161, 188, 208, 217, 218, 235, 239, 242, 267, 346, 454, 463, 472, 481, 494, 496, 511, 548, 580, 609], "ζ = 1/4*": [-39, 15, 15, 27, 42, 45, 51, 52, 62, 66, 69, 76, 79, 85, 100, 108, 118, 127, 140, 149, 153, 154, 168, 185, 213, 218, 219, 234, 239, 241, 272, 330, 457, 463, 472, 478, 496, 499, 512, 538, 590, 609], "ζ = 1/2": [17, 17, 26, 26, 47, 47, 52, 52, 63, 63, 77, 77, 78, 78, 98, 98, 123, 123, 146, 146, 157, 157, 178, 178, 217, 217, 228, 228, 241, 241, 294, 294, 461, 461, 474, 474, 499, 499, 522, 522, 603, 603]}}, "density_of_states": {"bin_width_cm-1": 40, "percent_of_modes": [8, 16, 14, 9, 8, 11, 3, 1, 2, 0, 1, 8, 6, 2, 3, 3], "percent_imaginary": 3.4}, "mean_frequency_cm-1": null, "zero_point_energy_meV_per_atom": null, "vibrational_entropy_J_per_K_mol_atoms": null, "isochoric_heat_capacity_J_per_K_mol_atoms": null}, "ground_state": {"method": "r²SCAN", "program": "our DFT code", "energy_above_hull_meV_per_atom": 75, "magnetic_order": "none"}, "notes_on_the_results": {"notes": ["There are imaginary modes at 3 of the 6 wavevectors that were calculated. The lowest calculated mode is 52i cm⁻¹ at Γ. It has 97% of its kinetic energy on F. F moves furthest. So the crystal would distort at 0 K, unless zero-point motion prevents it. Heat can make such a structure stable, which harmonic phonons can't show.", "The sums over the modes don't count as values, since they need every mode to be real. With every imaginary mode, which is 3.4% of all, taken as a real one of the same size, the sums over the zone give a mean frequency of 217 cm⁻¹, a zero-point energy of 40.4 meV per atom, and at 298 K an entropy of 35.9 and a heat capacity of 21.9 J/(K·mol of atoms). The lowest gap in the spectrum runs from 245 to 267 cm⁻¹.", "The remaining notes are on the crystal's structure and ground state.", "The crystal's relaxation moved far from the starting structure.", "Another structure of this formula, one built by analogy with a form of TlZrF₅, in space group P2_1/c, lies 69 meV per atom below the crystal."]}, "run_times": {"this_property": ["Our DFT code, r²SCAN single point, 27 runs (14 atoms, 4×4×4 k-mesh): 26 to 45 s each on 4 vCPUs (Intel Xeon), summing to 17 min.", "Our DFT code, r²SCAN single point, 81 runs (28 atoms, 32 k-points): 8 to 19 s each on 16 vCPUs, summing to 16 min.", "Our DFT code, r²SCAN DFPT permittivity and Born charges with their ground state (14 atoms, 36 k-points, further k-points of its own for the field's response): 13 s on 16 vCPUs (AMD EPYC).", "phonopy, phonon spectrum and thermal properties from given force constants (14 atoms): 4 s on 4 vCPUs (AMD EPYC).", "phonopy, phonon density of states from given force constants (14 atoms): 2 s on 4 vCPUs (AMD EPYC).", "phonopy, phonon dispersion from given force constants (14 atoms): 1 s on 4 vCPUs (AMD EPYC).", "Together these used 5.5 vCPU-hours."]}}